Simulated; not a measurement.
{"formula": "Fe3Cr2Ti(PO4)6", "space_group": "P1", "property": "Bader charges", "method": {"name": "r²SCAN+U (U = 2.5 eV on Fe, 1 eV on Cr and 1.4 eV on Ti), with Bader's analysis of the density", "program": "our DFT code", "known_error": "In our tests on over 100 crystals, our DFT code's and VASP's mean charges of an element differed by 0.01 e in the median, and by about 0.3 e at most, in perchlorates, where our DFT code's match a calculation with all the electrons."}, "notes": ["Sites are numbered by element in the order of the structure's list, and are given only where an element's atoms differ by 0.05 e or more.", "A Bader charge is not an oxidation state: in a salt it's usually smaller, and in an alloy it also counts how the atoms share the space.", "Our own script averages the atoms' charges, and gives any maximum of the density on a bond between two like atoms of a non-metal or metalloid to those atoms.", "The remaining notes are on the crystal's structure and ground state.", "In our tests on oxides, the gap in r²SCAN with a U missed measured ones by 0.5 eV on average, and was about as often too wide as too narrow.", "r²SCAN+U can choose the wrong magnetic order, or give one to a crystal that really has none.", "With a U, an order of the d orbitals can distort a crystal far more than it really does."], "caution": "The crystal's structure or ground state is in some doubt; see the notes after the results.", "structure": {"cell": {"a": 8.323, "b": 8.405, "c": 8.508, "alpha": 60.75, "beta": 61.08, "gamma": 61.5}, "sites": [["Fe", "1a", 0, 0, 0], ["Fe", "1a", 0.2135, 0.2085, 0.2046], ["Fe", "1a", 0.5019, 0.5012, 0.5048], ["Cr", "1a", 0.3578, 0.3558, 0.3557], ["Cr", "1a", 0.8569, 0.8568, 0.8577], ["Ti", "1a", 0.7154, 0.7107, 0.7107], ["P", "1a", 0.1114, 0.8003, 0.3899], ["P", "1a", 0.3092, 0.603, 0.905], ["P", "1a", 0.4044, 0.1047, 0.8054], ["P", "1a", 0.6007, 0.9094, 0.3184], ["P", "1a", 0.8127, 0.4006, 0.1041], ["P", "1a", 0.9026, 0.3092, 0.6045], ["O", "1a", 0.0404, 0.8366, 0.2396], ["O", "1a", 0.1021, 0.3116, 0.4471], ["O", "1a", 0.1076, 0.7552, 0.9244], ["O", "1a", 0.1731, 0.9631, 0.35], ["O", "1a", 0.2522, 0.0266, 0.8507], ["O", "1a", 0.278, 0.6036, 0.4004], ["O", "1a", 0.3096, 0.4423, 0.1033], ["O", "1a", 0.3543, 0.53, 0.7524], ["O", "1a", 0.3664, 0.1712, 0.9605], ["O", "1a", 0.4105, 0.2671, 0.6064], ["O", "1a", 0.4355, 0.1057, 0.3163], ["O", "1a", 0.4693, 0.6798, 0.852], ["O", "1a", 0.5304, 0.7507, 0.3643], ["O", "1a", 0.6106, 0.9519, 0.7816], ["O", "1a", 0.6122, 0.4052, 0.2637], ["O", "1a", 0.6718, 0.8616, 0.4772], ["O", "1a", 0.7516, 0.3456, 0.5301], ["O", "1a", 0.7524, 0.935, 0.1217], ["O", "1a", 0.7899, 0.6037, 0.9466], ["O", "1a", 0.8389, 0.4707, 0.6793], ["O", "1a", 0.8667, 0.2477, 0.0277], ["O", "1a", 0.9211, 0.1106, 0.7611], ["O", "1a", 0.9585, 0.771, 0.5906], ["O", "1a", 0.9669, 0.3705, 0.1715]], "relaxed_in": "r²SCAN+U (U = 2.5 eV on Fe, 1 eV on Cr and 1.4 eV on Ti)", "starting_structure": "a calculated one from the Materials Project"}, "values": {"mean_charges_e": {"Fe": 2.05, "Cr": 1.81, "Ti": 2.48, "P": 3.9, "O": -1.49}, "charges_of_unlike_sites_e": {"Cr1": 2.0, "Cr2": 1.62, "O1": -1.5, "O2": -1.48, "O3": -1.51, "O4": -1.49, "O5": -1.5, "O6": -1.47, "O7": -1.47, "O8": -1.49, "O9": -1.49, "O10": -1.47, "O11": -1.47, "O12": -1.44, "O13": -1.49, "O14": -1.49, "O15": -1.48, "O16": -1.44, "O17": -1.49, "O18": -1.52, "O19": -1.49, "O20": -1.44, "O21": -1.51, "O22": -1.51, "O23": -1.49, "O24": -1.49}, "mean_basin_volumes_Å3": {"Fe": 7.6, "Cr": 10.2, "Ti": 6.7, "P": 2.8, "O": 15.0}}, "ground_state": {"method": "r²SCAN+U", "program": "our DFT code", "energy_above_hull_meV_per_atom": 62, "magnetic_order": "ferrimagnetic", "kind_of_order_is_decided_in_this_method": false}, "notes_on_the_results": {"notes": ["The remaining notes are on the crystal's structure and ground state.", "The crystal's relaxation began in space group R3 with 36 atoms in the primitive cell, and didn't keep that symmetry.", "The magnetic order is undecided, since the lowest states are too close to rank with confidence."]}, "run_times": {"this_property": ["Our DFT code, r²SCAN+U single point with Bader charges (36 atoms, 144 k-points, spin-polarised): 5.0 min on 16 vCPUs (AMD EPYC)."]}}